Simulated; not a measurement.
{"formula": "MnAlGe", "space_group": "Amm2", "property": "Bader charges", "method": {"name": "r²SCAN, with Bader's analysis of the density", "program": "our DFT code", "known_error": "In our tests on over 100 crystals, our DFT code's and VASP's mean charges of an element differed by 0.01 e in the median, and by about 0.3 e at most, in perchlorates, where our DFT code's match a calculation with all the electrons."}, "notes": ["Sites are numbered by element in the order of the structure's list, and are given only where an element's atoms differ by 0.05 e or more.", "A Bader charge is not an oxidation state: in a salt it's usually smaller, and in an alloy it also counts how the atoms share the space.", "Our own script averages the atoms' charges, and gives any maximum of the density on a bond between two like atoms of a non-metal or metalloid to those atoms.", "Electrons between the atoms, as in an electride, count as an atom's unless the density has a maximum there.", "The remaining notes are on the crystal's structure and ground state.", "r²SCAN can give a metal moments that are too large, or that the real one lacks, and can choose the wrong order."], "caution": "The crystal's structure or ground state is in some doubt; see the notes after the results.", "values": {"mean_charges_e": {"Mn": -0.47, "Al": 1.28, "Ge": -0.8}, "charges_of_unlike_sites_e": {"Al1": 1.33, "Al2": 1.22, "Ge1": -0.77, "Ge2": -0.84}, "mean_basin_volumes_Å3": {"Mn": 14.8, "Al": 10.9, "Ge": 22.6}}, "structure": {"cell": {"a": 4.275, "b": 5.292, "c": 8.549}, "sites": [["Mn", "4d", 0, 0.2456, 0], ["Al", "2a", 0, 0, 0.2545], ["Al", "2b", 0.5, 0, 0.4899], ["Ge", "2a", 0, 0, 0.7465], ["Ge", "2b", 0.5, 0, 0.0212]], "relaxed_in": "r²SCAN", "starting_structure": "a calculated one from the Alexandria database"}, "ground_state": {"method": "r²SCAN", "program": "our DFT code", "energy_above_hull_meV_per_atom": 132, "magnetic_order": "antiferromagnetic"}, "notes_on_the_results": {"notes": ["The remaining notes are on the crystal's structure and ground state.", "Another structure of this formula, a measured one (COD 9008318) in space group P4/nmm, lies 112 meV per atom below the crystal."]}, "run_times": {"this_property": ["Our DFT code, r²SCAN single point with Bader charges (12 atoms, 500 k-points, spin-polarised): 37 s on 16 vCPUs (Intel Xeon)."]}}